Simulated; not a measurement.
{"series": "A molecule breaks one of a surface atom's bonds (the etchant: F₂; the proton's relay: none; the surface: Si(100)-(2×1), with one F on each dimer atom; the site: 1; the atom's end groups: F; the atom's bonds to the solid: 3; the strain, in %: -2; the kind of bond: one to the solid)", "what_changes": "the bond", "about": "These values are gathered from the members' own records, and the series may have further members that aren't given here. A pair of members is compared in the methods that have both. The methods disagree on it if two put it in opposite orders, each by more than any stated margin, and it's otherwise too close to tell if one is within that margin. Signs are counted likewise. A percentage is null where the mean size is within the margin. Agreement between methods doesn't show that they're right.", "quantities": [{"quantity": "the reaction energy, in eV", "methods_and_checks": ["Plane-wave PAW DFT on slabs in VASP 6.6.1, with no zero-point terms. A learned potential proposed the structures, r²SCAN+rVV10 converged them, and any other method is a single point on those. Where 17 saddles from the same search were set against experiments, mostly for small molecules on silicon and metals, r²SCAN+rVV10's energy from the gas was off by 0.38 eV on average (70% of their mean size), and too low in 16. Against seven measured activation energies of eliminations from silanes, halodisilanes and germanes in the gas, r²SCAN+rVV10 with zero-point terms was off by 0.18 eV on average (8%), and missed our mark on the changes between like reactions (0.28 eV off, or about 100% of their mean size). On those molecules ωB97M-V (7%) and CCSD(T) (5%) met our marks. The highest step of one atom's removal didn't predict the measured activation energies of eight whole etches of Si and SiO₂, and missed our mark. Three of those, all by halogens or their atoms, had a stage for which no path to a stable product was found, and the other five were off by 0.8 eV on average (about 80%). These checks, and any counts of repeated searches, are from calculations in our DFT code, another code. The quickest 26 of 28 steps that were searched afresh in both codes had the same sort of outcome, though in one a search found only a part of the path. Their r²SCAN+rVV10 barriers and other energies differed by a mean 0.018 eV (under 2%), and by at most 0.05 eV but for two reaction energies (0.13 and 0.28 eV), whose searches probably found different products. The other 2 weren't compared. RPBE has no dispersion term, so can put a state that dispersion binds, as it does a large adsorbed molecule, far too high. The methods' agreement is therefore also counted without it."], "members": [{"member": "to *Si (a back bond)", "note": "Its own record lists a doubt. A search for the etchant's first reaction there has a record of its own.", "r²SCAN+rVV10": -7.09, "HSE06-D3(BJ)": -6.74, "rev-vdW-DF2": -6.68, "RPBE": -6.0}, {"member": "to *SiF (a dimer bond)", "note": "Its own record lists a doubt. A search for the etchant's first reaction there has a record of its own.", "r²SCAN+rVV10": -8.41, "HSE06-D3(BJ)": -8.09, "rev-vdW-DF2": -7.84, "RPBE": -7.08}], "agreement": {"margin": 0.03, "all methods but RPBE": {"on_each_member's_sign": {"agree": 2, "disagree": 0}, "on_each_pair's_order": {"agree": 1, "disagree": 0}}, "all methods": {"on_each_member's_sign": {"agree": 2, "disagree": 0}, "on_each_pair's_order": {"agree": 1, "disagree": 0}}, "HSE06-D3(BJ) against r²SCAN+rVV10": {"on_each_member's_sign": {"agree": 2, "disagree": 0}, "on_each_pair's_order": {"agree": 1, "disagree": 0}, "mean_difference": 0.335, "mean_absolute_difference_as_percent_of_the_mean_size": 4.3, "mean_absolute_difference_in_changes_between_members_as_percent_of_their_mean_size": 2.3}, "rev-vdW-DF2 against r²SCAN+rVV10": {"on_each_member's_sign": {"agree": 2, "disagree": 0}, "on_each_pair's_order": {"agree": 1, "disagree": 0}, "mean_difference": 0.49, "mean_absolute_difference_as_percent_of_the_mean_size": 6.3, "mean_absolute_difference_in_changes_between_members_as_percent_of_their_mean_size": 12.1}, "RPBE against r²SCAN+rVV10": {"on_each_member's_sign": {"agree": 2, "disagree": 0}, "on_each_pair's_order": {"agree": 1, "disagree": 0}, "mean_difference": 1.21, "mean_absolute_difference_as_percent_of_the_mean_size": 15.6, "mean_absolute_difference_in_changes_between_members_as_percent_of_their_mean_size": 18.2}}}]}